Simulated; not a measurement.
{"material": "amorphous Zn₆₇Ga₃₃ oxide", "family": "amorphous oxide semiconductors", "design": {"base": "Zn", "second": "Ga", "second_percent": 33, "third": null, "third_percent": 0, "fourth": null, "fourth_percent": 0}, "nominal_atomic_percent": {"Ga": 15.24, "O": 53.81, "Zn": 30.95}, "method": "The learned potential PET-MAD-S 1.6 cooled 6 melts of about 102 atoms (starting temperature 3000 to 3300 K) at 67 to 73 K/ps, with its pressure corrected to DFT's, to 45% of their starting temperature, and then to 300 K in a few ps. r²SCAN+rVV10 then relaxed each glass's atoms and volume at 0 K. Springs kept the hot anions from pairing. So fast a quench leaves more disorder than a real glass has, and the composition may really crystallise or unmix. VASP then calculated the cells in r²SCAN+rVV10 at one k-point, without spin. A cell counts as relaxed if no force is over 0.15 eV/Å. A learned potential proposes how the ions follow a strain or a field, and directions in which it slides are pinned. That can leave one cell's modulus a fifth too high. The moduli are Voigt's averages, an upper bound. Neighbours are counted within 1.32 times the cation's usual distance to its three nearest anions, and their means are over the cations. The mean bond length averages each kind of bond's median. The formation energy is from the elements' crystals and molecules, whose runs had their own cutoff and k-meshes, with no correction. The electrons' responses are plain r²SCAN's. ε∞ is from our DFT code, by perturbation theory on a 3×3×3 mesh, with the cells as VASP had relaxed them. The ions' part of κ is VASP's, with Born charges from a finite field at one k-point. The spectrum is VASP's, of independent electrons on a 3×3×3 mesh, with the empty bands raised by HSE06's shift. Tauc's line is fitted where α is 30,000 to 200,000 per cm, and no gap is given where it ends well below the cells' lowest transitions. The index is at 633 nm, from our DFT code's ε∞, with that spectrum's dispersion.", "check_against_measurements": {"summary": "Against measurements on dense films and bulk glasses of oxides and oxynitrides, this method's mean error, and its root-mean-square error in a change, were: density 1% low and 5% (45 cases); Young's modulus 18% low and 21% (29 cases); index 1% high and 3% (34 cases); dielectric constant κ 3% low and 37% (76 cases); Tauc gap 13% low and 23% (31 cases, and 1 with no value). Over amorphous materials of all sorts, they were 1% high and 2% for 50 bond lengths, and 1% high and 13% for 53 coordination numbers. No formation energy or thermal conductivity was compared. Those cases had ε∞ from VASP's finite field at one k-point, so the index and κ with our DFT code's ε∞ haven't been compared with measurements.", "properties": {"density": {"bar": "met", "least_change_taken_as_resolved": "12%"}, "Young's modulus": {"bar": "missed, with an error in a change of 21% (23% among films), against a bar of 11% and 64% for predicting no change", "least_change_taken_as_resolved": "26%"}, "refractive index": {"bar": "missed, with an error in a change of 4.1% among films, against a bar of 3.5% and 19% for predicting no change", "least_change_taken_as_resolved": "7%"}, "dielectric constant κ": {"bar": "missed, with an error in a change of 37% (45% among films), against a bar of 15% and 90% for predicting no change", "least_change_taken_as_resolved": "57%"}, "mean bond length": {"bar": "missed, with an error in a change of 2.7% among films, against a bar of 2% and 22% for predicting no change", "least_change_taken_as_resolved": "4%"}, "mean coordination number": {"bar": "missed, with an error in a change of 13% (15% among films), against a bar of 10% and 69% for predicting no change", "least_change_taken_as_resolved": "17%"}}}, "density_g_per_cm3": {"mean": 5.417, "standard_error": 0.042, "cells": 6}, "youngs_modulus_gpa": {"mean": 99.58, "standard_error": 3.002, "cells": 6}, "refractive_index": {"mean": 2.04, "standard_error": 0.006, "cells": 4}, "static_dielectric_constant": {"mean": 12.461, "standard_error": 0.381, "cells": 4}, "mean_coordination": {"mean": 4.243, "standard_error": 0.033, "cells": 6}, "mean_bond_length_angstrom": {"mean": 1.947, "standard_error": 0.003, "cells": 6}, "formation_energy_ev_per_atom": {"mean": -1.717, "standard_error": 0.006, "cells": 6}, "reuss_lower_bound_on_youngs_modulus_gpa": 93.59, "neighbours": {"Ga": {"O": {"number": 4.383, "median_distance_angstrom": 1.877}}, "O": {"Ga": {"number": 1.245, "median_distance_angstrom": 1.877}, "Zn": {"number": 2.396, "median_distance_angstrom": 1.983}}, "Zn": {"O": {"number": 4.174, "median_distance_angstrom": 1.983}}}, "notes_on_the_results": {"remarks": ["HSE06's highest filled and lowest empty levels at Γ, which may be a defect's, lie 2.71, 2.53, 2.62, 2.70 eV apart in the cells. It puts the six levels on each side of the gap 1.29 eV further apart, on average, than r²SCAN does.", "No Tauc gap is given, since the fitted line ends below the cells' lowest transitions.", "The cells' own indices are 2.049, 2.024, 2.035, 2.052, and those cells' mean density is 5.432 g/cm³."]}, "run_times": ["r²SCAN response to a field in our DFT code, 4 runs (95 to 104 atoms): 24 to 41 s each on one H100."]}